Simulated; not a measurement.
{"formula": "Ba4Sb6O19", "space_group": "I23", "property": "point defect", "of": {"defect": "Cl on O's site", "site": ["O", "2a", 0, 0, 0]}, "method": {"name": "HSE06 supercell at one k-point, with the atoms held where r²SCAN left them after a search in PBEsol, and corrected for its size", "program": "VASP 6.6.1, with our DFT code for the band gap and the permittivities, and pydefect 0.10.1 for the correction", "known_error": "Twenty donors' levels were 0.13 eV from measured ones on average, but the eight deeper than 0.1 eV were 0.3 off and the worst 1.2."}, "notes": ["A DX centre isn't ruled out, since the search has missed that deep state of charge −1 in other such donors. Only the nearest neighbours are listed, so longer bonds may be left out.", "The remaining notes are on the crystal's structure and ground state.", "The gap in r²SCAN is typically 20 to 30% too narrow, by our tests."], "caution": "Some of these results are doubtful; see the notes after them.", "structure": {"cell": {"a": 9.558}, "sites": [["Ba", "8c", 0.1518, 0.1518, 0.1518], ["Sb", "12e", 0.1596, 0.5, 0], ["O", "2a", 0, 0, 0], ["O", "12d", 0.363, 0, 0], ["O", "24f", 0.0179, 0.2907, 0.6575]], "relaxed_in": "r²SCAN", "starting_structure": "a calculated one from the Alexandria database"}, "values": {"host_band_gap_eV": 2.78, "stable_charges": [1, 0], "transition_levels": [{"charges": "+1/0", "above_valence_band_eV": 2.73, "below_conduction_band_eV": 0.05, "kind": "shallow donor"}]}, "ground_state": {"method": "r²SCAN", "program": "our DFT code", "energy_above_hull_meV_per_atom": 0, "magnetic_order": "none"}, "notes_on_the_results": {"notes": ["Charges from +1 to −1 were calculated, in a supercell of 58 atoms whose images lie 9.6 Å apart. There, at one k-point, VASP relaxed nine defect structures with PBEsol, and then, with r²SCAN, the best at each charge that the defect held. A relaxation stops, often at its first step in the second functional, once it is predicted to gain under 4 meV more in the first or 8 meV in the second, and that gain is counted. One that runs out of steps may have up to 50 meV left. The size correction (after Kumagai and Oba) uses a static permittivity of 10.2. Of three sites it is on the one that is lowest at a charge of +1, by 3.15 and 3.19 eV in PBEsol. Its other charges were started only there, and on another site its levels may differ.", "VASP then ran HSE06 on two of the defect's structures and on the perfect cell, with the atoms held. Those are the states that were stable in r²SCAN or might become so, and the hybrid hasn't tested any other charge. The valence-band top is the perfect cell's highest level, moved by r²SCAN's step from its k-point to the true top, and the gap of 2.8 eV is HSE06's by our DFT code. These values leave out spin–orbit coupling, which narrows the ground state's gap by 0.02 eV.", "As the Fermi level rises through the gap, the defect's charge goes from +1 to 0. (+1/0) is shallow: no deeper state of its electron was found, and a hydrogen-like model with a calculated band mass of 0.39 free-electron masses binds it by roughly 0.052 eV. No negative state was found to be stable in the gap.", "Counting from the valence-band top, the study from r²SCAN's energies, in the same gap, has (+1/0) shallow, about 0.052 eV from its own band's edge by a hydrogen-like model.", "At a charge of +1, it has 4 Ba at 2.93 Å and 6 O at 3.47 Å, where O had 4 Ba at 2.51 Å and 6 O at 3.47 Å.", "In HSE06 some of the charge is in a band at a charge of 0, so that state is left out.", "These further numbers aren't settled. A state at a charge of 0 isn't counted, since some of the charge is in a band. If it is counted, then by HSE06's own states, at +1 and 0, (+1/0) lies 0.26 eV inside the conduction band. The energy of so spread an electron depends on the cell. At its one k-point, the perfect crystal's lowest empty level lies 0.49 eV above the conduction-band bottom, and the electron gains up to 0.15 eV by exchange with itself.", "A shallow level's depth isn't the hybrid's own, since the model takes its mass and permittivity from the study in r²SCAN. HSE06 often makes so wide a gap too narrow, by a few tenths of an eV or, in the widest, by over 2 eV, so levels may lie further from one edge or both than is given, and one just inside the true gap may be missed."]}, "run_times": {"this_property": ["Our DFT code, HSE06 single point (29 atoms, 3×3×3 k-mesh): 60 s on 16 vCPUs (Intel Xeon).", "Our DFT code, r²SCAN single point with band energies (29 atoms, 4×4×4 k-mesh, bands at 4 k-points): 27 s on 4 vCPUs (Intel Xeon).", "Our DFT code, r²SCAN DFPT Γ-point phonons, permittivity and Born charges with their ground state (29 atoms, 32 k-points, 32-point k-mesh for the field's response in a reduced basis): 14 min on 16 vCPUs (Intel Xeon).", "pydefect, finite-size charge corrections, 13 runs: 2 to 4 s each on 4 vCPUs (AMD EPYC), summing to 42 s.", "Its runs, timed or not, include those on the perfect crystal, and the semilocal search for the defect's structures."]}}